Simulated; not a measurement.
{"property": "migration barrier of a dopant or an impurity", "host": "Y2O3", "host_structure": "bixbyite", "guest": "Ag", "defect": "interstitial Ag", "charge": 1, "unpaired_electrons": 0, "choice_of_charge": "A rough first look in r²SCAN tried the charges +2, +1 and 0. This one was taken as the lowest of those over part of the gap. It needn't be the stable one at a given Fermi level.", "definition": "The highest point of the lowest path that was found on which the guest can travel without end in at least one direction, counted from the defect's lowest form (a form is a relaxed local minimum), at a fixed charge and spin. As for diffusion in equilibrium, the path needn't pass through that form, though a guest that starts there has to get out of it first. The guest may take a host atom's site while that atom stays beside it (within 3.3 Å for the lowest form, unless the path has a lower one, and about 4.7 Å on the way, or 0.3 Å more in the larger cell). It leaves out the energy to form the defect, and any trapping at others.", "method": "Plane-wave PAW DFT in our DFT code, on the host's r²SCAN lattice, with the supercell fixed and all atoms free. Forms were relaxed from many starts and joined by climbing-image elastic bands, in r²SCAN at 420 eV, in 80 sites with one mean-value k-point. The search then went on from its low forms and hops in 320 sites with the Γ point. In all it took 80 relaxations and 21 bands in r²SCAN. r²SCAN's barrier is from single points on the deciding structures, at 520 eV with one mean-value k-point. HSE06's adds to each of those the change from r²SCAN to HSE06 in the 80-site cell, where both relaxed the forms and the bands. HSE06 had no search of its own. The barrier has no spin polarisation. Single points at 420 eV, with the searches' k-points, then tested the lowest form and the highest saddle against r²SCAN's triplet and, if that lay under 2.5 eV above, against a start with opposite spins. Warnings about magnetism can come from those. A charged cell has a uniform background, and no correction, which would nearly cancel in a barrier. There is no zero-point, thermal, spin–orbit or added dispersion term.", "known_errors": "Against measured barriers of interstitials, r²SCAN missed 13 in covalent semiconductors, mostly silicon, by 0.11 eV on average (at worst 0.75 too low); 5 of H, Li and He in TiO₂, SnO₂ and In₂O₃ by 0.42 eV on average (at worst 1.15 too low); and 10 loosely measured ones, most in nitrides, by 0.43 eV on average (at worst 1.15 too low). HSE06 did about as well. None was of a halogen or in HfO₂, ZrO₂ or Al₂O₃, and a measured barrier can include trapping or be along a harder direction. The search can miss a lower form or path. A second one, with other random starts and twice the effort, moved 3 of 97 barriers by over 0.1 eV. VASP, on the same structures, came within 0.02 eV of 18 r²SCAN barriers of closed-shell defects in hosts with a gap, on average, and 0.11 at worst.", "migration_barrier_eV": {"r2SCAN": 0.47, "HSE06": 0.47}, "r2SCAN_barrier_is_for_travel": "in all three dimensions", "directions": {"about": "These are r²SCAN's as relaxed, and those by extent count from form A. Directions and planes are in the conventional cell, and stand for their equivalents, which together may span more dimensions than one path does. All but the lowest had a lighter search, and so are upper bounds.", "r2SCAN_barriers_by_extent_of_travel_eV": {"in all three dimensions": 0.47}}, "path": {"about": "Structures and energies here are r²SCAN's as relaxed, before the final single points, and energies count from form A. A letter stands for all of a form's copies by symmetry, and a hop may be taken either way. Up to five of the lowest forms are listed, with those on the path. Other atoms than those named may lie well off their sites.", "forms": {"A": {"r2SCAN_energy_eV": 0.0, "is": "Ag between the sites. Nearest to the guest are 6 O at 2.38 Å and at least 6 Y at 2.82 Å."}, "B": {"r2SCAN_energy_eV": 0.14, "is": "Ag between the sites. Nearest to the guest are 6 O at 2.39 to 2.47 Å and 4 Y at 2.68 to 2.71 Å."}, "C": {"r2SCAN_energy_eV": 0.4, "is": "Ag between the sites. Nearest to the guest are 2 O at 2.10 Å and 2 O at 2.36 Å."}}, "hops": [{"hop": 1, "between": ["A", "B"], "largest_moves": "Ag by 2.3 Å", "r2SCAN_energies_along_it_eV": [0.0, 0.07, 0.28, 0.4, 0.28, 0.14]}, {"hop": 2, "between": ["C", "B"], "largest_moves": "Ag by 2.2 Å", "r2SCAN_energies_along_it_eV": [0.4, 0.44, 0.46, 0.47, 0.31, 0.14], "is_the_highest": true}], "a_sequence_of_hops_that_repeats": [1, 2, 2, 1], "at_the_highest_saddle": "Nearest to the guest are 3 O at 2.10 to 2.23 Å and 1 Y at 2.60 Å."}, "r2SCAN_as_relaxed_by_sites_in_the_supercell_eV": {"80": 0.53, "320": 0.47, "80, for the larger cell's form and saddle": 0.53}, "structures": {"about": "The cells are the host's r²SCAN ones. The atoms are those within 4.5 Å of the guest, in Å from it, as r²SCAN relaxed them. The saddle needn't lie beside the lowest form.", "space_group": "Ia-3 (206)", "conventional_cell_ang": [[10.609, 0.0, 0.0], [0.0, 10.609, 0.0], [0.0, 0.0, 10.609]], "supercell_ang": [[-10.609, 10.609, 10.609], [10.609, -10.609, 10.609], [10.609, 10.609, -10.609]], "lowest_form": ["Ag 0.00 0.00 0.00", "O -1.18 1.62 -1.28", "O 1.62 1.28 1.18", "O 1.28 -1.18 -1.62", "O -1.62 -1.29 -1.17", "O -1.29 1.17 1.62", "O 1.17 -1.62 1.29", "Y -0.02 2.79 0.37", "Y -0.37 -0.02 -2.79", "Y 2.79 -0.37 0.02", "Y -2.80 0.37 -0.01", "Y 0.01 -2.80 -0.37", "Y 0.37 0.01 2.80", "O 1.26 1.15 -3.71", "O 1.15 3.71 -1.26", "O 3.71 1.26 -1.15", "O -3.72 -1.27 1.16", "O -1.16 -3.72 1.27", "O -1.27 -1.16 3.72"], "highest_saddle": ["Ag 0.00 0.00 0.00", "O 0.10 -1.93 -0.82", "O 0.41 0.91 1.88", "O -2.09 0.36 -0.71", "Y 2.21 -0.90 1.03", "Y -1.38 2.16 0.82", "Y -1.00 -0.78 -2.48", "O 2.76 0.59 -0.64", "O 0.74 -2.07 2.22", "O 0.32 3.11 -0.28", "O 0.68 0.65 -3.08", "Y -0.89 -0.67 3.05", "Y 1.71 2.25 -1.88", "O -2.51 0.73 2.22", "Y -0.58 -3.39 0.74", "O -2.16 -2.16 1.78", "Y -3.57 -0.69 0.73", "O 3.16 -2.29 -0.33", "Y 1.72 -3.04 -1.96", "O 3.37 0.41 2.23", "O -2.57 3.26 -0.73", "Y 1.78 1.66 3.46", "O 0.34 -2.22 -3.62", "O -2.22 0.78 -3.59", "Y -3.58 1.61 -1.94"]}, "warnings_in_any_run_including_those_set_aside": {"cutoff_below_recommended": "The cutoff of 420 eV is below the recommended 500 eV.", "neb_end_point": "The first end point is at least 0.205 eV higher than another geometry on the same side of the energy maximum, so the barrier from this end point is underestimated."}, "run_times": ["a first look at one charge, with several r²SCAN relaxations side by side, in our DFT code (81 atoms): 442 s on 16 vCPUs (AMD EPYC).", "a stretch of the search, which is many r²SCAN relaxations and elastic bands, in our DFT code, 2 runs (81 to 321 atoms): 2,266 to 2,294 s each on 16 vCPUs (AMD EPYC).", "r²SCAN single point, in our DFT code, 2 runs (81 atoms): 21 to 22 s each on 16 vCPUs (AMD EPYC).", "r²SCAN single point, at the higher cutoff and on the finer mesh, in our DFT code, 3 runs (321 atoms): 169 to 218 s each on 16 vCPUs (AMD EPYC).", "relaxations in r²SCAN and then in HSE06, in our DFT code, 2 runs (81 atoms): 72 to 76 s each on 16 vCPUs (AMD EPYC).", "elastic bands in r²SCAN and then in HSE06, with their ends' relaxations, in our DFT code (81 atoms): 352 s on 16 vCPUs (AMD EPYC).", "HSE06 single point, in our DFT code (81 atoms): 66 s on 16 vCPUs (AMD EPYC).", "r²SCAN single points that test a closed shell against spin-polarised states, in our DFT code, 3 runs (81 to 321 atoms): 55 to 389 s each on 16 vCPUs (AMD EPYC)."]}